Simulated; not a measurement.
{"formula": "La2GeS", "space_group": "R-3m", "property": "optical response and colour of a metal", "method": {"name": "r²SCAN+rVV10", "program": "dft", "known_error": "In our tests on 21 metals, its reflectance near 633 nm missed the measured one by 4 percentage points in the median, but by 19 to 28 in copper, TiN and AuAl₂, and in an earlier test by 38 in VN."}, "notes": ["The spectrum is that of independent particles, without local fields or spin–orbit coupling. The free electrons' damping isn't calculated, but taken as 0.1 eV. The transitions between bands are smeared by 0.1 eV, and their lifetimes, which would smooth peaks and dips, are left out.", "A reflectance is a flat surface's at normal incidence, and the colour is that of its mirror reflection in daylight. They and ε are means over polarisations. The film is free-standing and has that mean ε, and the sunlight is AM1.5G. The sphere is far smaller than the wavelength, and a value for a range is a mean over photon energy. The dip is the lowest clear local minimum from 390 to 750 nm, and its place is only rough.", "r²SCAN+rVV10 misplaces the f levels of La, so the transitions from or to them are unreliable."], "caution": "Some of these results are doubtful; see the notes after them.", "values": {"unscreened_plasma_energy_of_free_electrons_eV": null, "polarisation_of_plasmon_and_onset": "none, as they are those of the mean ε", "lowest_plasmon_eV": null, "interband_onset_eV": null, "reflectance_percent": {"450 nm": 33, "550 nm": 29, "633 nm": 33, "650 nm": 33}, "permittivity_at_633_nm": {"ε1": 3.8, "ε2": 8.1}, "dip_in_reflectance": {"wavelength_nm": 530, "reflectance_percent": 28}, "interband_ε2": {"0.5 eV": 22, "0.75 eV": 18, "1 eV": 14, "1.25 eV": 13, "1.5 eV": 12, "2 eV": 7.8, "3 eV": 7.3, "5 eV": 7.2}, "colour_CIELAB": {"L*": 62, "a*": 5, "b*": -3, "C*": 5}, "sunlight_absorbed_by_an_opaque_piece_percent": 63, "daylight_through_a_10_nm_film_percent": 50, "width_of_hyperbolic_range_eV": 0.0, "absorption_of_a_small_sphere_in_water_um2_per_um3": {"400 to 700 nm": 16, "700 to 1350 nm": 8.2}, "mean_interband_ε2_from_800_to_2500_nm": 15}, "structure": {"cell": {"a": 4.318, "c": 20.967}, "sites": [["La", "6c", 0, 0, 0.2501], ["Ge", "3a", 0, 0, 0], ["S", "3b", 0, 0, 0.5]], "relaxed_in": "r²SCAN+rVV10", "starting_structure": "a calculated one from the Alexandria database"}, "ground_state": {"method": "r²SCAN+rVV10", "program": "dft", "energy_above_hull_meV_per_atom": 37, "magnetic_order": "none"}, "notes_on_the_results": {"notes": ["In this method it is a semimetal, whose few free carriers depend on how the Fermi level is smeared. Their plasma energy comes out about 1.4 eV (1.6 across c and 1.1 along c), which is too rough to count as a value, and the plasmon gets none either.", "Up to 8 eV, the mean ε₂ of the transitions between bands has local peaks of 9.0 at 6.2 eV and 7.3 at 7.3 eV. It is already over 1 at 0.3 eV, the lowest energy that is looked at, so no onset is given.", "At 633 nm, depending on the polarisation, it reflects 32% across c and 34% along c, a contrast of 3 points by the unrounded values.", "The absorption of a small sphere of it in water has no strong, clear peak between 0.5 and 5 eV, but rises to 43 μm² per μm³ by 5 eV. The sphere's plasmon needs ε₁ near −3.5 and a small ε₂.", "From 6.54 eV to 6.83 eV, ε₁ is negative for one polarisation and positive for another, and that is the widest of several such stretches. But to count as hyperbolic it has to be larger in size than ε₂ in both, and no such range is 0.05 eV wide. Within that stretch it comes nearest at 6.77 eV, where ε is −0.65 + 5.0i across c and 0.76 + 5.6i along c.", "The remaining notes are on the crystal's structure and ground state.", "The crystal lies 37 meV per atom above another structure of this formula, one from Alexandria in space group I4_1/amd."]}, "run_times": {"this_property": ["r²SCAN+rVV10 single point with independent-particle optics (4 atoms, 500 k-points, 78 bands, k·p interpolation between the k-points): 35 s on 4 vCPUs (Intel Xeon)."]}}